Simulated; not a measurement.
{"formula": "HfCu2P2", "space_group": "P-3m1", "property": "electron–phonon coupling and superconductivity", "method": {"name": "Harmonic phonons and their coupling to the electrons by linear response in PBEsol, with spin–orbit coupling, and then the isotropic Eliashberg equations, with an assumed μ* of 0.13, the conventional value (arXiv:cond-mat/9604124), which we take at the phonons' root mean square energy", "program": "dft", "known_error": "In our tests on 11 heavy superconductors it gave 0.4 to 3.4 times the measured transition temperatures, and typically 0.8 times."}, "notes": ["The mesh of phonons stands for a supercell 11 Å wide. The electrons' smearing of 0.4 eV, with which the phonons were calculated, can hide a weak charge-density wave. For the sums over the Fermi surface, the phonons and their coupling were interpolated onto a much denser mesh.", "A transition temperature of zero means that none was found down to 0.1 K.", "It's in PBEsol since we don't run r²SCAN's linear response with spin–orbit coupling."], "caution": "Some of these results are doubtful; see the notes after them.", "values": {"electron_phonon_coupling_lambda": 0.14, "lambda_by_the_element_that_moves": {"Hf": 0.03, "Cu": 0.06, "P": 0.04}, "three_lowest_branches_share_of_lambda_percent": 22, "most_strongly_coupled_share_of_the_zone_that_gives_half_of_lambda_percent": 21, "superconducting_temperature_K": 0.0, "superconducting_temperature_at_other_mu_star_K": {"0.10": 0, "0.16": 0}, "superconducting_temperature_anisotropic_K": 0.0, "sommerfeld_coefficient_with_phonon_enhancement_mJ_per_K2_per_mol_of_formula_units": 1.6, "states_of_both_spins_at_fermi_level_per_eV_per_atom": 0.12, "plasma_energy_eV": 2.9, "root_mean_square_fermi_speed_1e6_m_per_s": 0.63, "coupling_weighted_logarithmic_mean_phonon_energy_meV": 19, "coupling_weighted_root_mean_square_phonon_energy_meV": 26, "lambda_times_mean_square_phonon_energy_meV2": 90, "phonon_energy_below_which_half_of_lambda_lies_meV": 16, "highest_phonon_energy_meV": 49}, "structure": {"cell": {"a": 3.782, "c": 6.134}, "sites": [["Hf", "1a", 0, 0, 0], ["Cu", "2d", "1/3", "2/3", 0.3646], ["P", "2d", "1/3", "2/3", 0.7527]], "relaxed_in": "r²SCAN", "starting_structure": "a calculated one from the Materials Project"}, "ground_state": {"method": "r²SCAN", "program": "dft", "energy_above_hull_meV_per_atom": 0, "magnetic_order": "none"}, "notes_on_the_results": {"notes": ["The values aren't for the structure given, but for the one to which it relaxes again in PBEsol without spin–orbit coupling, where its volume is 2.3% smaller.", "With an eighth of the points on the mesh for the Fermi surface, λ comes out 2% lower. The full mesh's density of states is within 3% of the converged one. The phonons' own mesh wasn't refined. At q = (0.5, 0, 0) and q = (0.5, 0, 0.5) in the reciprocal axes of the cell that is given, where a distortion would double the primitive cell, the phonons are merely interpolated, so an instability there could be missed."]}, "run_times": {"this_property": ["PBEsol single point, 2 runs (5 atoms): 3 s (144 k-points) and 8 s (1,352 k-points) on 4 vCPUs.", "PBEsol relaxation (5 atoms, 600 k-points, 6 steps): 10 s on 4 vCPUs (AMD EPYC).", "PBEsol+SOC DFPT electron–phonon coupling with its ground state, Boltzmann resistivity and Eliashberg equations (5 atoms, 486 k-points, 18-point q-mesh, 9,216-point fine k- and q-mesh): 34 min on 60 vCPUs (Intel Xeon).", "Together these used 34 vCPU-hours."]}}